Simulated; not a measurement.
{"molecule": "Cu(NH2)(acac)", "what": "The cross section and rate for the ionisation of (acetylacetonato)(amido)copper by electrons, with its polarisability, in the gas", "formula": "C5H9CuNO2", "ligands": {"NH2": "amido", "acac": "acetylacetonato"}, "about": "Each species is calculated as one molecule in vacuum, in its lowest form found. Molecules are chosen to fill series, and some have never been made.", "series": ["The ions of M(NH2)(acac), in the gas", "The ions of Cu(acac)X, in the gas", "The ions of Cu(NH2)X, in the gas", "The ions of Cu(NH2)₂₋ₙ(acac)ₙ, in the gas"], "method": {"structure": "The lowest form found of the neutral, a doublet, from starts that the learned potential OrbMol-v2 proposed. It was relaxed in ωB97X-D3(BJ), in PySCF.", "cross_section": "The binary-encounter-Bethe (BEB) model of Kim and Rudd (Phys. Rev. A 50, 3954), a formula with no fitted constant, on the binding and kinetic energies of Hartree–Fock orbitals from PySCF 2.15.1. Those are in def2-TZVP. The level with the largest share (49%) of the orbital that ωB97X-D3(BJ)'s ion lacks is moved to ωB97M-V's vertical ionisation energy, as is any that lies above that, and the others keep Hartree–Fock's energies, which are often too deep. The rates depend strongly on those levels, so they're rougher than the peak. It's the total over all the ions that a collision gives, but leaves out excitation followed by autoionisation. Orbitals of like energies are listed together. Atoms beyond Ne have that basis uncontracted, and SBKJC core potentials, after Huo and Kim (Chem. Phys. Lett. 319, 576). Ionisation from those cores is left out.", "on_G₀W₀'s_levels": "The same sum, on ωB97X-D3(BJ)'s orbitals in that basis, with their binding energies from PySCF's G₀W₀ (density-fitted, by analytic continuation), and with no level moved. Each estimates a band of the photoelectron spectrum, without spin–orbit coupling, though beyond about 20 eV a real band often breaks up into satellites. Levels that DFT puts deeper than 40 eV only keep DFT's energies, and are marked so. A level's make-up is Löwdin's, in the free atoms' orbitals. Each spin has levels of its own, which only roughly stand for the ion's multiplets.", "dipole_and_polarisability": "ωB97M-V without its VV10 term, in PySCF, with all electrons in x2c-TZVPPall and diffuse functions. The polarisability is the electronic part alone, from the dipole in small static fields."}, "checks_against_measurements": ["On 1 measured peak cross section of a transition metal's compound, BEB on Hartree–Fock's levels is off by 0.30 Å² (2.0%), but that is too few to judge. BEB on G₀W₀'s levels is off by 9.7%.", "The rates, and the cross sections away from the peak, aren't checked.", "On 23 measured first photoelectron bands of transition metals' compounds (mostly closed shells), G₀W₀ is off by a mean of 0.25 eV (2.6%) and at most 0.7 eV, which passes the limit of 5% that was set beforehand. Their deeper levels aren't checked.", "On 16 measured polarisabilities (of hydrides, halides, three metallocenes and OsO4), ωB97M-V is off by a mean of 0.31 Å³ (3.6%), which passes the limit of 6% that was set beforehand, as do its trends. It had no case like this one, so this counts as unchecked."], "doubts": ["Some of these results are doubtful; see the notes after them."], "vertical_ionisation_energy_eV": {"ωB97M-V": 8.26, "PBE0-D3(BJ)": 8.04, "r²SCAN-D4": 7.68, "B2GP-PLYP-D3(BJ)": 8.39}, "Hartree–Fock_orbitals_[binding_eV,kinetic_eV,electrons]": [[9.4, 38.8, 3], [9.5, 49.2, 1], [11.7, 65.2, 1, "moved to the ionisation energy"], [11.9, 60.3, 1], [12.7, 66.3, 2], [13.2, 60.4, 2], [13.9, 56.1, 2], [14.4, 50.6, 1], [14.5, 44.8, 1], [14.9, 34.8, 2], [15.5, 31.4, 2], [15.5, 61.4, 2], [15.6, 48.3, 2], [16.2, 39.8, 1], [16.3, 34.1, 1], [16.6, 46.9, 2], [16.8, 36.0, 1], [16.8, 41.7, 1], [17.1, 217.2, 1], [18.0, 250.0, 1], [18.1, 69.9, 2], [18.1, 82.4, 1], [18.4, 216.3, 2], [18.7, 50.3, 1], [19.3, 257.7, 2], [19.5, 194.8, 1], [20.1, 204.0, 1], [20.6, 85.4, 1], [20.9, 113.3, 1], [21.6, 131.1, 1], [22.1, 47.2, 1], [22.7, 151.9, 1], [26.2, 37.6, 2], [27.7, 40.7, 2], [28.7, 51.8, 2], [29.1, 44.7, 2], [37.7, 70.2, 4], [94.3, 138.2, 2], [96.7, 138.2, 2], [99.5, 139.7, 2], [144.2, 72.5, 1], [147.4, 73.0, 1], [306.8, 435.9, 10], [421.3, 601.9, 2], [559.3, 794.4, 4]], "BEB_cross_section_Å²": {"10 eV": 0.262, "12 eV": 0.929, "15 eV": 2.17, "20 eV": 5.46, "30 eV": 11.0, "50 eV": 16.4, "70 eV": 18.1, "100 eV": 18.3, "200 eV": 15.6, "500 eV": 9.76, "1000 eV": 6.12}, "its_peak": {"eV": 88, "Å²": 18.4}, "BEB_rate_coefficient_for_Maxwellian_electrons_m³_per_s": {"kT = 2 eV": {"value": 4.7e-16, "with_the_methods'_highest_and_lowest_ionisation_energies": [4.6e-16, 5.3e-16]}, "kT = 3 eV": {"value": 3.4e-15, "with_the_methods'_highest_and_lowest_ionisation_energies": [3.3e-15, 3.6e-15]}, "kT = 5 eV": {"value": 2.1e-14, "with_the_methods'_highest_and_lowest_ionisation_energies": [2.1e-14, 2.2e-14]}, "kT = 10 eV": {"value": 1.1e-13, "with_the_methods'_highest_and_lowest_ionisation_energies": [1.1e-13, 1.1e-13]}}, "on_G₀W₀'s_levels": {"G₀W₀_levels_[binding_eV,kinetic_eV,electrons,make-up]": [[8.7, 47.6, 2, "58% C 2p, 36% O 2p"], [8.8, 68.6, 1, "55% N 2p, 25% O 2p"], [8.8, 107.4, 1, "44% N 2p, 31% O 2p"], [10.0, 53.4, 1, "48% N 2p, 35% O 2p"], [10.0, 168.9, 1, "50% Cu 3d, 21% N 2p"], [10.3, 162.0, 1, "44% Cu 3d, 22% N 2p"], [10.4, 94.9, 1, "35% O 2p, 24% Cu 3d"], [10.8, 204.6, 1, "68% Cu 3d"], [10.9, 229.6, 2, "80% Cu 3d"], [11.0, 83.0, 1, "51% O 2p"], [11.3, 71.5, 1, "53% O 2p"], [11.4, 171.2, 1, "51% Cu 3d, 29% O 2p"], [11.5, 218.6, 1, "75% Cu 3d"], [11.5, 243.4, 1, "86% Cu 3d"], [12.5, 107.9, 1, "38% O 2p, 31% Cu 3d"], [12.7, 106.8, 1, "43% C 2p, 27% Cu 3d"], [12.7, 143.7, 1, "47% Cu 3d, 27% O 2p"], [13.1, 57.0, 1, "38% C 2p, 29% O 2p"], [13.2, 72.4, 1, "35% C 2p, 26% O 2p"], [13.5, 132.0, 1, "40% Cu 3d, 24% C 2p"], [13.7, 37.7, 1, "56% C 2p, 31% H 1s"], [14.0, 116.9, 1, "43% N 2p, 38% Cu 3d"], [14.1, 58.8, 1, "45% C 2p, 21% H 1s"], [14.2, 43.5, 1, "51% C 2p, 30% H 1s"], [14.2, 49.0, 1, "47% C 2p, 25% H 1s"], [14.2, 126.5, 1, "42% Cu 3d, 42% N 2p"], [14.3, 33.6, 1, "55% C 2p, 34% H 1s"], [14.6, 46.6, 2, "51% C 2p, 34% O 2p"], [15.0, 33.7, 2, "56% C 2p, 22% H 1s"], [15.3, 32.3, 2, "55% C 2p, 20% O 2p"], [15.9, 46.9, 2, "57% N 2p, 29% H 1s"], [16.2, 41.0, 2, "53% C 2p"], [16.4, 54.1, 1, "43% O 2p, 38% C 2p"], [16.6, 74.4, 1, "39% O 2p, 35% C 2p"], [17.8, 55.7, 2, "44% O 2p"], [19.3, 48.5, 2, "38% C 2p, 27% C 2s"], [22.6, 38.7, 2, "44% C 2s, 30% C 2p"], [23.9, 41.2, 2, "48% C 2s, 22% C 2p"], [24.6, 45.6, 2, "54% C 2s, 22% C 2p"], [25.4, 51.1, 1, "62% N 2s, 30% H 1s"], [26.0, 52.2, 1, "64% N 2s, 29% H 1s"], [31.4, 70.7, 4, "57% O 2s"], [80.7, 137.7, 6, "100% Cu 3p", "DFT's"], [124.6, 72.2, 2, "99% Cu 3s", "DFT's"], [280.4, 435.5, 10, "99% C 1s", "DFT's"], [391.5, 601.5, 2, "100% N 1s", "DFT's"], [522.8, 793.8, 4, "100% O 1s", "DFT's"]], "BEB_cross_section_Å²": {"10 eV": 0.305, "12 eV": 1.1, "15 eV": 2.81, "20 eV": 6.94, "30 eV": 13.3, "50 eV": 19.3, "70 eV": 21.2, "100 eV": 21.5, "200 eV": 18.4, "500 eV": 11.7, "1000 eV": 7.34}, "its_peak": {"eV": 89, "Å²": 21.6}, "BEB_rate_coefficient_for_Maxwellian_electrons_m³_per_s": {"kT = 2 eV": 5.8e-16, "kT = 3 eV": 4.2e-15, "kT = 5 eV": 2.6e-14, "kT = 10 eV": 1.4e-13}, "agreement": "Its first level, at 8.64 eV, is 5% above ωB97M-V's vertical ionisation energy. Its peak is 17% above that on Hartree–Fock's levels, and its rate at kT = 3 eV is 25% above theirs."}, "in_ωB97M-V": {"dipole_moment_D": 1.67, "mean_polarisability_Å³": 17.5}, "atoms_in_ωB97X-D3(BJ)_Å": "Cu 0.000 0.000 0.000; N -1.135 1.128 -0.809; H -1.311 1.179 -1.805; H -1.711 1.821 -0.348; C 0.274 -3.799 1.788; C 0.694 -2.436 1.289; O -0.225 -1.762 0.725; C 2.024 -2.013 1.471; C 2.528 -0.770 1.047; C 3.980 -0.433 1.296; O 1.860 0.134 0.452; H 1.096 -4.346 2.267; H -0.554 -3.677 2.504; H -0.114 -4.385 0.940; H 2.710 -2.695 1.973; H 4.467 -0.223 0.331; H 4.035 0.489 1.895; H 4.518 -1.239 1.812", "notes_on_the_results": {"doubts": ["In ωB97M-V, Cu(NH2)(acac)⁺ at the neutral's structure is a mixture of spins (⟨S²⟩ is 0.75, against 0.00 for a pure singlet), and no energy is corrected for that."]}, "run_times": ["ωB97X-D3(BJ) relaxations of a neutral species, with its vibrations, and its single points in four functionals and with spin–orbit coupling, and its ions at that structure, its Hartree–Fock orbitals and its dipole in small fields, in PySCF (18 atoms): 1,534 s on 8 vCPUs (AMD EPYC).", "ωB97X-D3(BJ) single points of a neutral and its cation, with the neutral's Hartree–Fock orbitals and G0W0 levels, in PySCF (18 atoms): 855 s on 8 vCPUs (AMD EPYC)."]}